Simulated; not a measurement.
{"formula": "Cs3CdH5", "space_group": "I4/mcm", "property": "band gap under pressure", "method": {"name": "r²SCAN, from cells of slightly less and more volume with the shape and atoms relaxed, at 0 K", "program": "dft", "known_error": "In our tests of r²SCAN on nine mostly stiff crystals without moments, the gap's dE/d ln V was on average 1.0 eV from the measured one and its dE/dP 7 meV per GPa, though a soft crystal's error per GPa can be many times that."}, "notes": ["The remaining notes are on the crystal's structure and ground state.", "The gap in r²SCAN is typically 20 to 30% too narrow, by our tests."], "structure": {"cell": {"a": 8.376, "c": 12.7}, "sites": [["Cs", "4a", 0, 0, 0.25], ["Cs", "8h", 0.1797, 0.6797, 0], ["Cd", "4b", 0, 0.5, 0.25], ["H", "4c", 0, 0, 0], ["H", "16l", 0.1243, 0.6243, 0.3365]], "relaxed_in": "r²SCAN", "starting_structure": "a calculated one from the Materials Project"}, "values": {"gap_slope_with_pressure_meV_per_GPa": -134, "gap_slope_with_log_volume_eV": 1.71, "least_direct_gap_slope_with_log_volume_eV": 1.71, "hydrostatic_bulk_modulus_GPa": 12.8}, "ground_state": {"method": "r²SCAN", "program": "dft", "energy_above_hull_meV_per_atom": 0, "band_gap_eV": 3.06, "magnetic_order": "none"}, "notes_on_the_results": {"notes": ["With 2% less and more volume (steps of 0.02 in ln V), and the shape and atoms relaxed, the pressure changes by +0.27 and −0.24 GPa, which is a bulk modulus of 12.8 GPa. Each 1% of volume changes a by 0.39% and c by 0.22%.", "The r²SCAN gap changes by −34 meV when squeezed and by +34 meV when stretched, so dE/d ln V is 1.71 eV and dE/dP is −133.8 meV per GPa.", "The gap stays direct, so the least direct gap has nearly the same slope."]}, "run_times": {"this_property": ["r²SCAN relaxation in a fixed cell, 5 runs (18 atoms, 5×5×5 k-mesh): from 8 s (2 steps) to 17 s (3 steps) on 16 vCPUs (AMD EPYC), summing to 58 s.", "r²SCAN single point with band energies, 3 runs (18 atoms, 3×3×3 k-mesh, bands at 32 k-points): 7 to 9 s each on 16 vCPUs (AMD EPYC), summing to 24 s.", "Together these used 22 vCPU-minutes."]}}